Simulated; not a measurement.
{"formula": "NaSr2NpO6", "space_group": "P2_1/c", "property": "refractive index and optical absorption", "method": {"name": "r²SCAN with spin–orbit coupling, by independent particles, with the shift that would give HSE06's gap without the coupling, and without excitons, local fields or phonons", "program": "dft", "known_error": "In our tests it missed 15 measured gaps of compounds of Tl, Pb or Bi by 0.4 eV on average, mostly too low, and eight refractive indices were 4% too high."}, "notes": ["Each transition is smeared by 0.1 eV, which limits how well an onset is placed.", "The remaining notes are on the crystal's structure and ground state.", "Where empty 5f levels set the gap, that in r²SCAN can be far narrower than a hybrid functional's, and we haven't tested it against measurement.", "With spin–orbit coupling a gap in r²SCAN is usually too narrow, so it needn't be nearer the real one than the gap without."], "caution": "Some of these results are doubtful; see the notes after them.", "structure": {"cell": {"a": 5.881, "b": 6.076, "c": 10.112, "beta": 124.62}, "sites": [["Na", "2a", 0, 0, 0], ["Sr", "4e", 0.2301, 0.0536, 0.7455], ["Np", "2d", 0.5, 0, 0.5], ["O", "4e", 0.1769, 0.1815, 0.4544], ["O", "4e", 0.2596, 0.7289, 0.4368], ["O", "4e", 0.3766, 0.0447, 0.2719]], "relaxed_in": "r²SCAN", "starting_structure": "a calculated one from the Alexandria database"}, "values": {"refractive_index_at_long_wavelengths": 1.95, "electronic_permittivity": 3.79, "refractive_index_at_589_nm": 2.01, "refractive_index_at_589_nm_by_polarisation": {"at 11° from c": 2.0, "along b": 2.0, "at 23° from a": 2.02}, "birefringence_at_long_wavelengths": 0.02, "birefringence_at_589_nm": 0.023, "abbe_number": 19, "onset_of_direct_absorption_at_1_per_μm_eV": 2.92, "onset_above_band_gap_eV": 0.01, "onset_of_direct_absorption_at_10_per_μm_eV": 4.78, "direct_absorption_at_589_nm_per_μm": 0, "efficiency_of_an_ideal_solar_cell_0.5_μm_thick_by_direct_absorption_percent": 4.5}, "ground_state": {"method": "r²SCAN", "program": "dft", "energy_above_hull_meV_per_atom": 0, "magnetic_order": "none"}, "notes_on_the_results": {"notes": ["Every transition is moved up by 1.77 eV, which without the coupling would make the least direct gap 3.19 eV, as in HSE06. The coupling narrows r²SCAN's least direct gap by 0.27 eV, to 1.14 eV, which the shift makes 2.92 eV. It narrows r²SCAN's band gap by 0.28 eV, and the same change turns the 3.19 eV in HSE06 into 2.91 eV.", "The polarisations' onsets lie close together: their spread, from where one reaches 1 per μm to where all do, is 0.01 eV.", "Up to 10 eV, the mean ε₂, smoothed by 0.1 eV, has 7 peaks, of which the lowest in energy and the most prominent are 0.28 at 3.1 eV, 5.0 at 5.1 eV, 7.5 at 7.8 eV and 5.5 at 9.1 eV.", "Sunlight (AM1.5G) offers 2.4 mA/cm² above the band gap of 2.91 eV, of which a film 500 nm thick on a mirror, with no reflection at its front, absorbs 1.9. With only the radiative loss of a perfect absorber with that gap, a film's efficiency would be 4.5%. That is as uncertain as the absorption near the edge.", "Without the coupling, by the same functional and shift, absorption would reach 1 per μm at 3.40 eV, which is 0.21 eV above its band gap of 3.19 eV; the spread between polarisations would be 0.92 eV; the index at 589 nm would be 2.01; the Abbe number would be 23.0; a film's efficiency would be 1.6%.", "With an empty 5f shell, the real absorption can begin far under HSE06's gap. UO₃'s begins about 1 eV under it (Wei et al., Chem. Sci. 16, 6744, 2025), and uranyl salts absorb from 2.5 eV (Skrodzki et al., Sci. Rep. 8, 11629, 2018), though our HSE06 gives UO₂F₂ a gap of 5.0 eV. The shift exceeds the unshifted direct gap with the coupling, so the strength of the absorption near the edge is uncertain. r²SCAN misplaces the f levels of Np, so the transitions from or to them are unreliable."]}, "run_times": {"this_property": ["r²SCAN single point (20 atoms, 36 k-points): 12 s on 4 vCPUs (Intel Xeon).", "HSE06 single point with band energies (20 atoms, 60 k-points, bands at 6 k-points): 4.2 min on 16 vCPUs (Intel Xeon).", "r²SCAN+SOC single point with band energies (20 atoms, 36 k-points, with a search for the band edges over many further k-points): 12 min on 16 vCPUs (Intel Xeon).", "r²SCAN+SOC single point with independent-particle optics (20 atoms, 36 k-points, 972-point k-mesh for the optics, 214 empty bands): 57 min on 32 vCPUs (Intel Xeon).", "r²SCAN single point with independent-particle optics (20 atoms, 36 k-points, 972-point k-mesh for the optics, 107 empty bands): 3.9 min on 16 vCPUs (Intel Xeon).", "r²SCAN single point with independent-particle optics (20 atoms, 60 k-points, 107 empty bands, k·p interpolation between the k-points): 14 min on 4 vCPUs (Intel Xeon).", "Together these used 37 vCPU-hours."]}}